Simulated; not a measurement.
{"property": "core-level binding energies and their shifts (XPS)", "surface": "Ru(0001), with a full layer of H in fcc hollows", "species": "NO (nitric oxide), adsorbed whole. Its N is bonded to 3 Ru of the surface, in a hollow with no atom of the next layer beneath it. Within the slab 2 Ru–H bonds opened.", "structure_from": "r²SCAN+rVV10 in our DFT code relaxed it, after a search with a learned potential. It's the lowest structure found in which the adsorbate stays whole, and its reactions, which may lead lower, weren't searched for. In that functional it lies at -1.34 eV from the clean slab and the free adsorbate.", "series": ["Core levels after adsorption of light diatomic gases on Ru(0001), with a full layer of H in fcc hollows, changing the molecule", "Core levels after adsorption of NO on Ru(0001), changing how the surface is ended"], "slab": "The slab was cut from the bulk crystal, with 4 atomic layers. The lowest 2 are held at the bulk's places. Here its cell has 64 Ru, 16 H, N and O in all, on 1.01 nm², which makes 0.99 of the added species per nm².", "definition": "A binding energy is the energy that takes one electron out of that atom's core shell, with the other electrons relaxed and the nuclei held, as in the main line of an X-ray photoelectron spectrum (XPS). It counts from the Fermi level. For a shift from a gas, the clean face's work function is added. A shift is this line less the other, so that a positive one is a higher binding energy. Its initial-state part is the change in the depth of the shell's Kohn–Sham level without a hole, and its final-state part is the rest, which is negative where the hole is better screened. Satellites, multiplets and vibrations are left out.", "method": "Plane-wave PAW DFT in VASP 6.6.1, in r²SCAN, RPBE and PBEsol, all on that one structure, with a cutoff of 450 eV, real-space projectors, Gaussian smearing of 0.15 eV, a shifted 3×3 mesh, and the Coulomb kernel cut off across the vacuum. The PAW files are Ru, H, N_GW and O. Each energy is the difference of two self-consistent total energies, with and without the hole (ΔSCF). The hole is spherical and has no spin, and the rest of the core is frozen. The runs have no spin. The electron goes to the Fermi level. Our own classical correction, for a charge and its mirror image with the calculated dipole, takes out the repulsion of the hole's periodic images. Charges are Bader's, from critic2, and count the hole's own. They're only a rough guide to a shift, since a hole makes its atom's basin swell, and the border between two atoms of one element moves easily. So a species' gain of Bader electrons overstates what the hole draws from the slab, most of all where its atom is bonded to the surface. A bond here is a distance within about 0.4 Å of the sum of two covalent radii.", "scale": "The calculation gives only differences, so each functional is made to match one measured line of each element, which no shift depends on: N 1s at 405.52 eV in NH3 gas (as given by Jana and Herbert, 2023); O 1s at 539.9 eV in H2O gas (as given by Ozaki et al., 2016); Ru 3d5/2 at 280 eV from the Fermi level in ruthenium (as given by the X-Ray Data Booklet).", "known_errors": "Our lab check was on faces of metals, clean and with atoms or small molecules. r²SCAN missed 19 measured shifts of the substrate's own top atoms by 0.07 eV on average, or 20% of their mean size (RPBE by 0.06 eV and PBEsol by 0.06 eV), and by 0.1 at most, and had the right sign in 15 of the 15 of 0.2 eV or more. It missed 34 binding energies by 0.20 eV on average, or 0.05% (RPBE by 0.26 eV and PBEsol by 0.27 eV), and by 0.7 at most. In a change of those from one species or surface to another it missed by 0.29 eV, or 23% of the changes' mean size. That met our own marks. On the molecules by which we chose the PAW files, r²SCAN's shifts differed on average from those of all-electron PySCF, whose whole core relaxes, by 0.04 eV for N (1%; 8 molecules; 0.02 eV in the final-state part alone), 0.03 eV for O (2%; 8 molecules; 0.05 eV in the final-state part alone) and 0.34 eV for Ru (5%; 3 molecules; 0.07 eV in the final-state part alone). In tests on Al, Cu or Ru, a line moved by 0.02 eV on average and 0.07 at most with the holes twice as far apart, at the same coverage (6 holes, in PBEsol); by 0.01 eV on average and 0.02 at most with a finer k-mesh (6 holes, in PBEsol); by 0.04 eV on average and 0.14 at most with a cutoff of 600 eV and exact projectors (6 holes, in r²SCAN). At the top of a tall species the holes' distance moved one by 0.11 eV. No thicker slab of a metal was tested. No shift of a surface species from a free molecule was checked against measurements, and such a one also has the error of the face's vacuum level. The lines are for this coverage, and include the field of the species in the other cells. In three PBEsol tests outside metals, a quarter of the coverage moved a line by 0.14 to 0.37 eV, or 14 to 27% of the species' change to the vacuum level. A line also depends on its structure: bonds 0.02 Å shorter moved one molecule's Hf 4f by 0.22 eV.", "substrate": {"about": "Its own lines are of a hole in a supercell of 96 atoms of the bulk crystal, at the slab's calculated lattice. The scales' crystals have lattices of their own, so even a pure metal's line can differ a little from the one that sets its scale.", "binding_energy_eV": {"Ru 3d5/2": {"r²SCAN": 279.99, "RPBE": 280.0, "PBEsol": 279.99}}, "clean_face's_work_function_eV": {"r²SCAN": 5.0, "RPBE": 4.84, "PBEsol": 5.03}, "work_function_with_the_species_in_r²SCAN_eV": 5.25}, "lines": [{"line": "N 1s", "atom": "N1", "which_is": "N in NO, bonded to O, and to 3 Ru of the surface", "atoms_like_it_with_itself": 1, "bond_lengths_ang": {"O": [1.2], "surface Ru": [2.03, 2.04, 2.09]}, "height_over_the_clean_face's_outermost_heavy_atom_ang": 1.5, "binding_energy_eV": {"r²SCAN": 399.91, "RPBE": 399.93, "PBEsol": 400.16}, "shifts": [{"from": "free NH3's N bonded to 3 H", "eV": {"r²SCAN": -0.61, "RPBE": -0.76, "PBEsol": -0.33}, "initial-state_part_in_r²SCAN_eV": 5.01, "final-state_part_in_r²SCAN_eV": -5.62}], "in_r²SCAN": {"bader_charge_without_and_with_the_hole_e": [-0.09, -0.45], "species'_gain_of_bader_electrons_with_the_hole": 1.09, "correction_for_the_hole's_images_already_included_eV": 0.0}}, {"line": "O 1s", "atom": "O2", "which_is": "O in NO, bonded to N", "atoms_like_it_with_itself": 1, "bond_lengths_ang": {"N": [1.2]}, "height_over_the_clean_face's_outermost_heavy_atom_ang": 2.7, "binding_energy_eV": {"r²SCAN": 530.44, "RPBE": 530.53, "PBEsol": 530.64}, "shifts": [{"from": "free H2O's O bonded to 2 H", "eV": {"r²SCAN": -4.45, "RPBE": -4.53, "PBEsol": -4.23}, "initial-state_part_in_r²SCAN_eV": 1.62, "final-state_part_in_r²SCAN_eV": -6.07}], "in_r²SCAN": {"bader_charge_without_and_with_the_hole_e": [-0.45, -0.45], "species'_gain_of_bader_electrons_with_the_hole": 0.94, "correction_for_the_hole's_images_already_included_eV": -0.01}}, {"line": "Ru 3d5/2", "atom": "Ru3", "which_is": "surface Ru bonded to 2 H and 9 Ru, and to N of the species", "atoms_like_it_with_itself": 2, "bond_lengths_ang": {"H": [1.86, 1.86], "Ru": "2.63 to 2.74", "species N": [2.04]}, "height_over_the_clean_face's_outermost_heavy_atom_ang": 0.0, "binding_energy_eV": {"r²SCAN": 279.81, "RPBE": 279.83, "PBEsol": 279.81}, "shifts": [{"from": "the substrate's own line", "eV": {"r²SCAN": -0.18, "RPBE": -0.16, "PBEsol": -0.18}, "initial-state_part_in_r²SCAN_eV": -0.15, "final-state_part_in_r²SCAN_eV": -0.03}], "in_r²SCAN": {"bader_charge_without_and_with_the_hole_e": [0.27, -0.05], "correction_for_the_hole's_images_already_included_eV": 0.0}}, {"line": "Ru 3d5/2", "atom": "Ru4", "which_is": "surface Ru bonded to 3 H and 9 Ru, and to N of the species", "atoms_like_it_with_itself": 1, "bond_lengths_ang": {"H": [1.58, 1.79, 1.8], "Ru": "2.67 to 2.87", "species N": [2.09]}, "height_over_the_clean_face's_outermost_heavy_atom_ang": 0.3, "binding_energy_eV": {"r²SCAN": 280.06, "RPBE": 280.07, "PBEsol": 280.01}, "shifts": [{"from": "the substrate's own line", "eV": {"r²SCAN": 0.07, "RPBE": 0.07, "PBEsol": 0.02}, "initial-state_part_in_r²SCAN_eV": -0.07, "final-state_part_in_r²SCAN_eV": 0.14}], "in_r²SCAN": {"bader_charge_without_and_with_the_hole_e": [0.28, -0.07], "correction_for_the_hole's_images_already_included_eV": 0.0}}], "agreement_of_the_functionals": {"shifts_whose_sign_they_agree_on": 3, "shifts_whose_sign_they_disagree_on": 0, "other_shifts_within_0.1_eV_of_zero_in_one_or_more": 1, "their_mean_span": "0.20 eV, or 15% of the shifts' mean size"}, "clean_face's_top_atoms'_binding_energies_in_r²SCAN_eV": ["Ru bonded to 3 H and 9 Ru, 0.0 Å deep: 279.77", "Ru bonded to 12 Ru, 2.1 Å deep: 280.10"], "structure": {"about": "In Å, with z along the outward normal. The atoms with lines are numbered, and the rest of the species and the slab's nearest atoms follow.", "cell_ang": [[10.788, 0.0, 0.0], [-5.394, 9.343, 0.0], [0.0, 0.0, 20.0]], "atoms": ["N1 0.00 0.00 0.00", "O2 -0.12 -0.06 1.20", "Ru3 -1.20 0.82 -1.43", "Ru4 1.48 0.85 -1.20", "H 1.97 1.13 0.27", "H 2.84 -0.03 -0.43", "H 1.39 2.47 -0.43", "H -2.60 0.07 -0.47", "H -1.25 2.41 -0.45", "Ru 0.12 -1.45 -1.42", "H -1.24 -2.29 -0.46", "Ru -1.23 -0.71 -3.60", "Ru 0.11 1.62 -3.60", "Ru -2.59 1.62 -3.61", "Ru 0.10 3.22 -1.49", "Ru 4.19 0.84 -1.50", "Ru 2.82 3.21 -1.49", "Ru -2.61 -1.51 -1.49", "Ru -3.92 0.85 -1.49", "Ru -2.59 3.18 -1.49", "Ru 2.84 -1.52 -1.50", "H 1.47 -2.29 -0.45", "Ru 2.80 1.62 -3.59", "Ru 1.45 -0.72 -3.60", "H 4.18 2.41 -0.46", "H -3.93 2.40 -0.46"]}, "run_times": ["the ground state of a slab in VASP, in PBEsol and then RPBE and then r²SCAN (82 atoms): 1,807 s on 16 vCPUs (AMD EPYC).", "a core hole of a slab in VASP, in PBEsol and then RPBE and then r²SCAN, 4 runs (82 atoms): 1,098 to 2,056 s each on 16 vCPUs (AMD EPYC)."]}